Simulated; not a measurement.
{"formula": "Ba3Mn2PuO9", "space_group": "P-3m1", "property": "band gap", "method": {"name": "HSE06, without phonons or spin–orbit coupling", "program": "dft"}, "notes": ["HSE06 exaggerates a metal's splitting of the spins, and can make a half-metal of one that really has no such gap, or no moments.", "The calculation keeps the crystal's symmetry, so it could miss a gap that needs orbitals or charges to order, or atoms to pair.", "The remaining notes are on the crystal's structure and ground state.", "A partly filled 5f shell has several states in r²SCAN, and a calculation can end in one that is up to 0.1 eV per atom above the lowest, with another gap and another ranking of the magnetic orders.", "r²SCAN puts the filled 5f levels of plutonium too high and the empty ones too low, which can close a gap, and then makes its magnetic order unreliable.", "r²SCAN+U can choose the wrong magnetic order, or give one to a crystal that really has none."], "caution": "Some of these results are doubtful; see the notes after them.", "values": {"band_gap_eV": 0.0, "gap_of_one_spin_eV": 4.1, "sizes_of_the_largest_moments_within_atomic_spheres_μB": {"Mn": 3.49, "Pu": 2.52, "O": 0.11}}, "structure": {"cell": {"a": 5.77, "c": 7.161}, "sites": [["Ba", "1a", 0, 0, 0], ["Ba", "2d", "1/3", "2/3", 0.3143], ["Mn", "2d", "1/3", "2/3", 0.8469], ["Pu", "1b", 0, 0, 0.5], ["O", "3e", 0.5, 0, 0], ["O", "6i", 0.1686, 0.8314, 0.6712]], "relaxed_in": "r²SCAN+U (U = 1.7 eV on Mn)", "starting_structure": "a calculated one from the Alexandria database"}, "ground_state": {"method": "r²SCAN+U", "program": "dft", "energy_above_hull_meV_per_atom": 45, "band_gap_eV": 0.0, "band_gap_with_spin_orbit_eV": 0.0, "magnetic_order": "ferromagnetic", "kind_of_order_is_decided_in_this_method": false}, "notes_on_the_results": {"notes": ["The valence and conduction bands overlap, by at least 0.30 eV.", "It is a half-metal in HSE06: the minority spin has a gap of 4.10 eV, with the Fermi level about 1.8 eV above the gap's lower edge.", "In r²SCAN+U it is a half-metal too.", "The remaining notes are on the crystal's structure and ground state.", "The ground state's moments on plutonium are the spins alone, without the orbital moments that spin–orbit coupling brings. The real moments on plutonium, and their order, may be quite different, or they may vanish.", "The Mn ions lie on a symmetry axis and, by a rough count from the net moment, may have their d level partly filled, and no run started from a Jahn–Teller distortion that alternates from ion to ion. So r²SCAN+U could have missed a gap that needs such a distortion, or an order of the orbitals or charges.", "The crystal comes out as a metal with its U, which suits insulators: a U favours moments, and an order of charges or orbitals that would open a gap can be missed.", "Spin–orbit coupling takes the ground state's density of states at the Fermi level from 0.06 to 0.50 per eV per atom."], "on_the_method": {"known_error": "In our tests HSE06 and r²SCAN disagreed on which magnets are half-metals, as on Co₂MnSi and Co₂FeSi, and we have no test of one spin's gap against measurement."}}, "run_times": {"this_property": ["HSE06 single point with band energies, 4 runs (15 atoms, 100 k-points, bands at 7 k-points, spin-polarised): 9.9 to 16 min each on 16 vCPUs (Intel Xeon), summing to 50 min.", "PBEsol+U single point, 9 runs (15 atoms, 18 k-points, spin-polarised): 9 s to 3.2 min each on 4 vCPUs (Intel Xeon), summing to 12 min.", "PBEsol+U search for the lowest filling of the orbitals (15 atoms, 18 k-points, spin-polarised, light settings): 2.9 min on 4 vCPUs (Intel Xeon).", "Together these used 14 vCPU-hours."]}}